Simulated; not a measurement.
{"material": "amorphous SiO₂/largely crystalline HfO₂ with an oxide layer of 50% Dy and 50% La, at 3.6×10¹⁴ cations/cm²", "family": "thinner and thicker dipole layers between amorphous silica and largely crystalline hafnia", "design": {"dopant": "La", "codopant": "Dy", "share": 50, "cations": 4}, "added_cations_1e14_per_cm2": {"Dy": 1.81, "La": 1.81}, "method": "Learned potentials made this structure. NEP89 quenched the two films, and PET-MAD relaxed them, and then, with every mass set to 25 u, melted the middle of the stack at 5000 K, held it at 3200 K for 4.5 ps, cooled it to 1400 K in 9 ps and then to 100 K, and relaxed it. r²SCAN in our DFT code at 500 eV (PAW, Γ point, dipole correction) then relaxed it for up to 12 steps, towards 0.12 eV/Å. Atoms tagged 0 stayed where the potentials put them, and those tagged 2 moved as one body. The undoped stacks' and crystalline oxides' values were calculated beforehand in our DFT code, with the same PAW files. A threshold shift is the vacuum step of a blank, which is the same stack with a layer of HfO₂, less this stack's. The learned potential is poor for open 4f shells, so it melted Y in place of Dy, and only the DFT relaxation tells the two apart. There Dy is trivalent, with its 4f electrons held in the core, so their levels are left out of the gap. The blank's layer has as many cations as this one. What HSE06 adds to the blank is taken from a blank with eight. No cell was tested for whether bonds still join the silica to the hafnia.", "check_against_measurements": "At this dose the method failed its check. With La, Al and Y, mean shifts from the blank were 0.165 V off, where predicting no shift gives 0.166, though the three came out in the measured order. From the stack with no layer, which wasn't the check's zero, they were 0.05 V off. The measured values were interpolated or scaled from other doses, and the other elements and quantities are unchecked at this one. Measured with Dy alone, in other stacks: about −0.25 V from a 1 nm cap, of which an unknown share reached the interface (Van Elshocht et al., Journal of Vacuum Science and Technology B 27, 209, 2009). Measured with La alone, in other stacks: −55 mV for each 10¹⁴/cm² (Suarez-Segovia et al., IEEE Electron Device Letters), and −0.35 V from a cap of unknown dose (Sato et al., VLSI Symposium 2008).", "limits": "There is no silicon channel, gate metal or fixed charge, and the layer was put at the interface by hand. The potentials have no explicit long-range electrostatics. PET-MAD's energies favour large dipoles more than r²SCAN's do, so it probably exaggerates differences between layers. The slab's free faces can set its gap. The melt's height is fixed by an assumed volume for each oxide, which the added thickness mostly repeats.", "note": "This is one small glass. Its step scatters from glass to glass by 0.6 to 1.2 V, depending on the layer, so only the mean of many is a prediction. A state's shares are as our DFT code divides it among the atoms, and another division would give other shares.", "caution": "Some of these results are doubtful; see the notes after them.", "zero_of_the_shifts": "The blank only adds HfO₂ to HfO₂, which should shift nothing, yet its vacuum step lies 0.21 ± 0.05 V from that of the stack with no layer, for an unknown cause. So the zero of these shifts is unsure by about that much, and those from the blank were mostly more negative than the measured ones.", "threshold_shift_of_all_cells_V": {"mean": -0.312, "standard_error": 0.072, "cells": 128, "mean_from_the_stack_with_no_layer": -0.099}, "r2SCAN": {"vacuum_step_hafnia_less_silica_eV": -0.748, "slab_gap_eV": 4.502, "highest_filled_state_shares": {"Si": 0.0, "O": 0.93, "Hf": 0.04, "Dy": 0.03, "La": 0.0}, "lowest_empty_state_shares": {"Si": 0.0, "O": 0.41, "Hf": 0.57, "Dy": 0.01, "La": 0.01}, "threshold_shift_V": -0.83, "largest_force_left_eV_per_angstrom": 0.096, "dopants": {"Dy": {"effective_coordination_number": 4.34, "oxygen_bond_angstrom": 2.185, "share_of_its_oxygens_on_Si": 0.38, "share_of_its_oxygens_on_Hf": 0.62}, "La": {"effective_coordination_number": 3.97, "oxygen_bond_angstrom": 2.363, "share_of_its_oxygens_on_Si": 0.67, "share_of_its_oxygens_on_Hf": 0.33}}, "Si_O_Si_bridges": 44, "oxygens_on_one_Si": 8, "O_O_bonds": 0}, "structure_from_the_learned_potentials": {"cell_angstrom": [10.5, 10.5, 28.0], "elements": "Si O O O O Si O Si O O O O O O O O Si O O O O Si Si O Si Si Si Si O O O O O O O O O Si O O O Si Si O O O Si O Si Si Si Si O O Si O O O O O O O Si Si O O Si Si O Si O O O O O O O Hf O O O O O O Hf Hf Hf Hf Hf Hf Hf O O Hf Hf Hf Hf Hf Hf Hf Hf Hf Hf O O O O O Hf O O O Hf O O Hf O O O O O O O O O O O O O Hf O O Hf O O O O O Hf O O O O O O O O O Dy Dy La O O La", "tags": "0000011001100101111111111000100010000001101111100111010010010100111111102211121211121211122221211111122122122111212211122212221222112222111221121111111111", "positions_angstrom": [[9.438, 1.567, 7.308], [3.667, 6.087, 7.467], [10.252, 8.343, 5.687], [7.912, 2.169, 7.46], [0.241, 3.894, 8.589], [0.854, 9.795, 12.285], [8.439, 2.458, 15.316], [0.986, 3.529, 7.215], [6.335, 0.138, 7.222], [6.887, 5.632, 11.38], [6.412, 0.241, 11.275], [3.45, 8.221, 8.99], [4.907, 9.695, 5.33], [1.559, 2.017, 10.598], [9.073, 8.654, 8.186], [4.136, 3.895, 17.047], [0.066, 6.975, 11.689], [6.552, 2.944, 11.327], [0.465, 5.63, 10.805], [5.418, 0.84, 19.047], [4.884, 9.911, 13.305], [6.265, 6.948, 10.62], [7.649, 3.876, 15.405], [1.12, 8.163, 12.032], [10.035, 4.915, 9.625], [6.342, 1.71, 7.577], [2.511, 9.424, 8.4], [1.383, 8.343, 5.89], [2.309, 0.065, 12.221], [2.467, 2.821, 7.338], [5.47, 8.047, 7.27], [5.261, 2.635, 6.761], [8.467, 4.069, 12.726], [9.355, 0.16, 6.527], [1.267, 4.969, 6.541], [10.402, 2.577, 6.452], [9.43, 6.233, 8.927], [3.481, 10.419, 5.742], [10.253, 1.352, 8.702], [1.769, 10.269, 9.481], [5.129, 6.451, 9.582], [2.72, 5.62, 6.22], [1.967, 3.505, 14.045], [8.748, 4.086, 10.196], [5.926, 1.794, 9.131], [5.949, 8.025, 11.797], [9.642, 4.772, 13.6], [7.583, 8.795, 5.942], [6.082, 9.27, 6.407], [5.769, 1.632, 10.719], [6.168, 9.602, 12.437], [8.838, 7.638, 9.384], [2.229, 6.995, 5.457], [10.404, 0.022, 11.127], [9.071, 9.065, 6.598], [2.196, 9.582, 5.172], [2.65, 2.636, 12.867], [1.453, 8.596, 7.496], [3.56, 4.339, 5.554], [7.259, 7.667, 9.589], [3.37, 10.364, 7.382], [9.435, 7.832, 10.878], [4.518, 7.212, 8.279], [3.714, 2.834, 6.241], [0.414, 3.845, 13.634], [9.876, 6.306, 13.03], [2.71, 1.574, 11.696], [7.619, 4.148, 11.36], [0.166, 6.371, 17.135], [0.651, 0.844, 9.937], [4.192, 1.629, 11.062], [3.457, 1.497, 5.311], [0.236, 9.893, 20.802], [3.74, 2.119, 21.01], [0.134, 3.581, 17.273], [1.887, 0.802, 18.806], [8.853, 8.02, 15.385], [7.239, 0.646, 22.39], [7.298, 3.788, 17.056], [7.234, 9.892, 20.803], [5.558, 3.543, 19.181], [5.514, 6.109, 18.963], [2.006, 2.613, 15.374], [5.486, 7.053, 22.821], [7.243, 5.048, 18.735], [3.738, 0.645, 22.389], [8.973, 2.303, 17.503], [7.19, 10.236, 18.736], [1.826, 7.533, 17.29], [1.987, 8.484, 21.286], [8.988, 3.237, 21.306], [8.985, 4.611, 22.775], [1.988, 1.796, 22.826], [8.976, 7.576, 17.395], [5.487, 8.483, 21.286], [0.191, 10.171, 18.681], [1.808, 2.282, 17.318], [5.429, 2.292, 17.625], [5.536, 7.641, 17.488], [3.727, 5.012, 18.728], [3.672, 10.255, 18.696], [7.236, 5.903, 22.4], [3.736, 5.904, 22.4], [5.48, 8.807, 19.173], [8.986, 7.052, 22.821], [5.486, 9.858, 22.753], [7.205, 6.431, 17.084], [1.985, 4.611, 22.775], [5.488, 3.235, 21.307], [0.216, 10.036, 13.715], [7.132, 1.218, 17.225], [3.986, 9.115, 17.073], [0.236, 5.902, 22.399], [1.956, 6.038, 18.874], [3.735, 4.643, 20.821], [0.238, 0.646, 22.389], [8.971, 0.813, 18.929], [7.19, 8.987, 17.186], [2.023, 8.784, 19.046], [0.236, 4.644, 20.819], [5.487, 4.611, 22.774], [7.237, 4.645, 20.82], [3.756, 6.485, 17.238], [0.237, 2.121, 21.01], [8.99, 9.856, 22.754], [1.986, 7.052, 22.819], [2.103, 3.508, 19.019], [3.737, 7.367, 21.004], [0.236, 7.366, 21.002], [8.987, 8.482, 21.286], [8.873, 3.525, 19.159], [0.073, 1.066, 16.988], [1.989, 3.235, 21.306], [8.988, 1.795, 22.828], [7.237, 7.366, 21.003], [7.239, 2.121, 21.012], [7.475, 9.39, 13.385], [8.818, 5.02, 15.004], [0.222, 4.983, 18.693], [5.49, 1.796, 22.828], [1.988, 9.858, 22.754], [3.733, 1.297, 17.186], [8.962, 6.074, 18.935], [3.732, 9.892, 20.801], [5.289, 7.453, 15.252], [8.963, 8.775, 19.128], [0.162, 8.918, 17.141], [2.76, 4.879, 14.14], [3.735, 9.08, 14.905], [4.322, 5.363, 15.373], [9.015, 10.301, 15.028], [6.299, 4.452, 14.741], [2.234, 7.739, 15.382], [7.347, 7.064, 14.179]]}, "structure_after_r2SCAN": {"cell_angstrom": [10.5, 10.5, 28.0], "elements": "Si O O O O Si O Si O O O O O O O O Si O O O O Si Si O Si Si Si Si O O O O O O O O O Si O O O Si Si O O O Si O Si Si Si Si O O Si O O O O O O O Si Si O O Si Si O Si O O O O O O O Hf O O O O O O Hf Hf Hf Hf Hf Hf Hf O O Hf Hf Hf Hf Hf Hf Hf Hf Hf Hf O O O O O Hf O O O Hf O O Hf O O O O O O O O O O O O O Hf O O Hf O O O O O Hf O O O O O O O O O Dy Dy La O O La", "tags": "0000011001100101111111111000100010000001101111100111010010010100111111102211121211121211122221211111122122122111212211122212221222112222111221121111111111", "positions_angstrom": [[9.438, 1.567, 7.308], [3.667, 6.087, 7.467], [10.252, 8.343, 5.687], [7.912, 2.169, 7.46], [0.241, 3.894, 8.589], [0.844, 9.814, 12.296], [8.257, 2.669, 15.398], [0.986, 3.529, 7.215], [6.335, 0.138, 7.222], [6.884, 5.649, 11.369], [6.343, 0.266, 11.241], [3.45, 8.221, 8.99], [4.907, 9.695, 5.33], [1.533, 2.032, 10.609], [9.073, 8.654, 8.186], [3.994, 4.186, 17.12], [0.051, 6.993, 11.697], [6.548, 2.966, 11.314], [0.473, 5.652, 10.816], [5.26, 1.144, 19.158], [4.835, 9.936, 13.285], [6.265, 6.969, 10.631], [7.5, 4.102, 15.474], [1.1, 8.182, 12.061], [10.046, 4.923, 9.64], [6.342, 1.71, 7.577], [2.511, 9.424, 8.4], [1.383, 8.343, 5.89], [2.3, 0.082, 12.211], [2.467, 2.821, 7.338], [5.47, 8.047, 7.27], [5.261, 2.635, 6.761], [8.404, 4.093, 12.78], [9.355, 0.16, 6.527], [1.267, 4.969, 6.541], [10.402, 2.577, 6.452], [9.43, 6.233, 8.927], [3.481, 10.419, 5.742], [10.253, 1.352, 8.702], [1.776, 10.285, 9.472], [5.126, 6.47, 9.593], [2.72, 5.62, 6.22], [1.899, 3.603, 14.085], [8.772, 4.099, 10.244], [5.886, 1.806, 9.122], [5.969, 8.056, 11.809], [9.549, 4.853, 13.648], [7.583, 8.795, 5.942], [6.082, 9.27, 6.407], [5.725, 1.678, 10.717], [6.136, 9.654, 12.433], [8.833, 7.638, 9.383], [2.229, 6.995, 5.457], [10.399, 0.014, 11.121], [9.071, 9.065, 6.598], [2.196, 9.582, 5.172], [2.512, 2.618, 12.952], [1.453, 8.596, 7.496], [3.56, 4.339, 5.554], [7.257, 7.674, 9.588], [3.37, 10.364, 7.382], [9.444, 7.85, 10.861], [4.518, 7.212, 8.279], [3.714, 2.834, 6.241], [0.326, 3.931, 13.727], [9.808, 6.356, 13.02], [2.669, 1.617, 11.732], [7.612, 4.17, 11.381], [0.024, 6.646, 17.22], [0.649, 0.846, 9.942], [4.158, 1.739, 11.113], [3.457, 1.497, 5.311], [0.087, 10.228, 20.887], [3.591, 2.454, 21.095], [-0.003, 3.856, 17.358], [1.728, 1.104, 18.902], [8.739, 8.243, 15.476], [7.09, 0.982, 22.476], [7.178, 4.077, 17.123], [7.086, 10.228, 20.888], [5.408, 3.86, 19.263], [5.387, 6.42, 19.043], [1.923, 2.798, 15.467], [5.338, 7.388, 22.906], [7.112, 5.342, 18.814], [3.589, 0.98, 22.474], [8.827, 2.578, 17.586], [7.038, 10.538, 18.82], [1.694, 7.798, 17.364], [1.838, 8.819, 21.371], [8.839, 3.572, 21.391], [8.837, 4.946, 22.86], [1.84, 2.132, 22.911], [8.84, 7.855, 17.506], [5.339, 8.818, 21.371], [0.047, 10.46, 18.755], [1.66, 2.558, 17.42], [5.272, 2.575, 17.735], [5.405, 7.922, 17.566], [3.597, 5.31, 18.811], [3.527, 10.537, 18.768], [7.088, 6.238, 22.486], [3.588, 6.239, 22.485], [5.316, 9.12, 19.237], [8.838, 7.387, 22.906], [5.337, 10.193, 22.838], [7.081, 6.709, 17.157], [1.836, 4.946, 22.86], [5.339, 3.57, 21.392], [0.226, 10.098, 13.731], [6.968, 1.519, 17.348], [3.842, 9.4, 17.112], [0.088, 6.238, 22.484], [1.815, 6.345, 18.95], [3.586, 4.978, 20.906], [0.089, 0.982, 22.474], [8.831, 1.115, 19.012], [7.067, 9.268, 17.278], [1.882, 9.088, 19.108], [0.087, 4.98, 20.904], [5.338, 4.947, 22.86], [7.089, 4.98, 20.905], [3.625, 6.764, 17.331], [0.089, 2.457, 21.096], [8.841, 10.191, 22.839], [1.837, 7.388, 22.904], [1.961, 3.822, 19.101], [3.588, 7.702, 21.089], [0.087, 7.701, 21.088], [8.839, 8.817, 21.371], [8.724, 3.83, 19.231], [-0.076, 1.336, 17.057], [1.84, 3.571, 21.391], [8.839, 2.13, 22.913], [7.088, 7.701, 21.088], [7.09, 2.456, 21.097], [7.448, 9.521, 13.384], [8.71, 5.191, 15.027], [0.083, 5.271, 18.774], [5.341, 2.131, 22.913], [1.839, 10.193, 22.839], [3.582, 1.581, 17.305], [8.824, 6.38, 19.032], [3.584, 10.227, 20.886], [5.17, 7.689, 15.334], [8.832, 9.085, 19.21], [0.028, 9.203, 17.191], [2.726, 4.962, 14.079], [3.632, 9.258, 14.934], [4.142, 5.626, 15.438], [9.03, 10.466, 15.056], [6.168, 4.737, 14.818], [2.171, 7.856, 15.445], [7.244, 7.237, 14.287]]}, "notes_on_the_results": {"known_limit": "Where our DFT code holds a lanthanide's 4f shell in the core, it uses pslibrary's PAW files with an added f projector. That projector was set by agreement with VASP, so a repeat in VASP isn't wholly independent. "}, "run_times": ["melt and quench of 2 cells with the learned potential PET-MAD, 64 runs (154 atoms): 1,974 to 5,751 s each on 4 vCPUs (AMD EPYC, Intel Xeon).", "r²SCAN relaxation in our DFT code, 128 runs (154 atoms): 101 to 719 s each on 16 vCPUs (AMD EPYC, Intel Xeon).", "HSE06 single point in our DFT code, 4 runs (154 atoms): 476 to 935 s each on 16 vCPUs (AMD EPYC, Intel Xeon)."]}